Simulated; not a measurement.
{"formula": "Mn3Rh2Pt", "space_group": "P-3m1", "property": "relaxed structure and formation energy", "method": {"name": "r²SCAN", "program": "dft", "known_error": "On magnetic metals in our tests, it missed measured formation enthalpies by 0.08 eV per atom and volumes by 2% on average. Its competing phases and elements may have used any of our builds. Put on one zero, their energies agreed within 0.13 meV per atom in nine of ten, but about one magnetic run in fifty ended in another state."}, "notes": ["A learned potential took the relaxation's first steps, and DFT finished it. No distortion of lower symmetry was looked for, except any that an order of spins or orbitals brings, so the crystal may be unstable against one.", "The values with spin–orbit coupling rest on a further run, with no atom moved and the spins started along c. All the others leave it out.", "The hull is built from a list of measured and predicted phases of these elements, in the same method. Most of those were relaxed by a learned potential and then loosely by DFT, which in a few left the potential's cell as it was.", "In our tests the cohesive energies of 22 transition metals missed by 0.4 eV per atom on average, and a compound carries its elements' errors in proportion.", "The states at the Fermi level are averaged over about 0.1 eV.", "A label such as Mn1 counts that element's sites, in the structure's order.", "The formation energy is relative to antiferromagnetic δ-Mn (lower in r²SCAN than its usual form), fcc Rh and fcc Pt.", "Our list of phases has no other structure of this formula, so none was compared.", "The magnetic orders were compared without spin–orbit coupling, which is strong on Rh, and can change which is lowest.", "r²SCAN can give a metal moments that are too large, or that the real one lacks, and can choose the wrong order.", "r²SCAN's large moments on Mn made several metals' volumes over 5% too large in our tests."], "caution": "Some of these results are doubtful; see the notes after them.", "values": {"formation_energy_eV_per_atom": -0.536, "energy_above_hull_meV_per_atom": 9, "cohesive_energy_eV_per_atom": 4.91, "band_gap_eV": 0.0, "states_at_fermi_level_per_eV_per_atom": 0.29, "unenhanced_sommerfeld_coefficient_mJ_per_K2_per_mol_of_atoms": 0.68, "density_g_per_cm3": 10.92, "volume_Å3_per_atom": 14.34, "magnetic_order": "antiferromagnetic", "kind_of_order_is_decided_in_this_method": false, "net_moment_μB_per_formula_unit": 0.0, "formation_energy_with_spin_orbit_eV_per_atom": -0.527, "band_gap_with_spin_orbit_eV": 0.0, "states_at_fermi_level_with_spin_orbit_per_eV_per_atom": 0.29, "dimensions_of_bonding": 3, "is_polar": false, "nearest_neighbours_Å": {"Mn–Rh": 2.62, "Mn–Pt": 2.65}, "neighbours": {"Mn1": "5 Rh (1 at 2.62, 3 at 2.64 and 1 at 2.68 Å), 3 Pt at 2.65 Å and 6 Mn (3 at 3.06 and 3 at 3.08 Å)", "Mn2": "7 Rh (1 at 2.62, 3 at 2.64 and 3 at 2.66 Å), 1 Pt at 2.66 Å and 6 Mn (3 at 3.03 and 3 at 3.06 Å)", "Mn3": "4 Rh (3 at 2.65 and 1 at 2.66 Å), 4 Pt (3 at 2.66 and 1 at 2.67 Å) and 6 Mn (3 at 3.06 and 3 at 3.08 Å)", "Rh1": "8 Mn (2 at 2.62 and 6 at 2.64 Å) and 6 Rh at 3.06 Å", "Rh2": "8 Mn (6 at 2.65 and 2 at 2.68 Å) and 6 Pt at 3.07 Å", "Rh3": "8 Mn (1 at 2.62, 3 at 2.64 and 4 at 2.66 Å), 3 Rh at 3.06 Å and 3 Pt at 3.06 Å", "Pt": "8 Mn (3 at 2.65, 4 at 2.66 and 1 at 2.67 Å) and 6 Rh (3 at 3.06 and 3 at 3.07 Å)"}, "lowest_mixture_of_other_formulas": [{"formula": "Mn4Rh3Pt", "space_group": "R-3m", "share_of_atoms": 0.889, "formation_energy_eV_per_atom": -0.518, "structure_is_by_analogy": true}, {"formula": "MnPt", "space_group": "P4/mmm", "share_of_atoms": 0.111, "formation_energy_eV_per_atom": -0.76, "structure_is_from": "the Materials Project"}], "energy_above_that_mixture_meV_per_atom": 9}, "structure": {"cell": {"a": 4.327, "c": 10.61}, "sites": [["Mn", "2c", 0, 0, 0.2471], ["Mn", "2d", "1/3", "2/3", 0.081], ["Mn", "2d", "1/3", "2/3", 0.5831], ["Rh", "1a", 0, 0, 0], ["Rh", "1b", 0, 0, 0.5], ["Rh", "2d", "1/3", "2/3", 0.8342], ["Pt", "2d", "1/3", "2/3", 0.3318]], "relaxed_in": "r²SCAN", "before_relaxation": {"source": "a guess, made by putting other elements into another crystal's structure, and relaxing or resizing it with learned potentials", "space_group": "P-3m1", "cell": {"a": 4.313, "c": 10.561}, "sites": [["Mn", "2c", 0, 0, 0.2465], ["Mn", "2d", "1/3", "2/3", 0.0799], ["Mn", "2d", "1/3", "2/3", 0.5831], ["Rh", "1a", 0, 0, 0], ["Rh", "1b", 0, 0, 0.5], ["Rh", "2d", "1/3", "2/3", 0.8325], ["Pt", "2d", "1/3", "2/3", 0.3323]]}}, "notes_on_the_results": {"notes": ["The relaxed crystal is itself among the listed phases, one built by analogy with a form of Rh₂PtZn₃.", "The magnetic order is undecided, since the lowest states are too close to rank with confidence.", "It has no gap, as the valence and conduction bands overlap, by at least 0.65 eV.", "With spin–orbit coupling it has no gap, as the valence and conduction bands overlap by at least 0.62 eV. Without it there is none, as they overlap by at least 0.65 eV. The two overlaps come from different k-points, so a change in them needn't all be the coupling's."]}, "run_times": {"relaxation_and_ground_state": ["The learned potential PET-OMat, first guess at the structure, which DFT may not use (12 atoms): 9 s on 4 vCPUs (AMD EPYC).", "r²SCAN single point, 23 runs (12 atoms, spin-polarised): from 18 s (81 k-points) to 60 s (243 k-points, light settings) on 4 vCPUs (Intel Xeon), summing to 15 min.", "r²SCAN single point, 28 runs (spin-polarised): from 5 s (12 atoms, 400 k-points, light settings) to 93 s (24 atoms, 200 k-points, light settings) on 16 vCPUs, summing to 21 min.", "r²SCAN relaxation, 6 runs (spin-polarised): from 14 s (12 atoms, 576 k-points, 4 steps) to 59 s (24 atoms, 120 k-points, 13 steps) on 16 vCPUs, summing to 3.1 min.", "r²SCAN single point with band energies, 3 runs (24 atoms, 288 k-points, spin-polarised): from 44 s (bands at 53 k-points) to 97 s (bands at 111 k-points) on 16 vCPUs, summing to 3.7 min.", "r²SCAN single point with density of states (24 atoms, 98 k-points, 784-point k-mesh for the density of states, spin-polarised): 61 s on 16 vCPUs (Intel Xeon).", "r²SCAN+SOC single point with density of states (24 atoms, 98 k-points, 784-point k-mesh for the density of states): 3.0 min on 16 vCPUs (Intel Xeon).", "r²SCAN+SOC single point with band energies (24 atoms, 98 k-points, bands at 11 k-points): 2.3 min on 16 vCPUs (Intel Xeon).", "Together these used 10 vCPU-hours."]}}